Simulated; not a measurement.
{"formula": "BaNb2O4", "space_group": "Pbcm", "property": "point defect", "of": {"defect": "C on O's site", "site": ["O", "4d", 0.4815, 0.6519, 0.25]}, "method": {"name": "HSE06 supercell at one k-point, with the atoms held where r²SCAN left them after a search in PBEsol, and corrected for its size", "program": "VASP 6.6.1, with our DFT code for the band gap and the permittivities, and pydefect 0.10.1 for the correction"}, "notes": ["Only the nearest neighbours are listed, so longer bonds may be left out."], "caution": "Some of these results are doubtful; see the notes after them.", "values": {"host_band_gap_eV": 1.46, "stable_charges": [0, -1, -2], "further_charges_may_be_stable": true, "transition_levels": [{"charges": "0/-1", "above_valence_band_eV": null, "below_conduction_band_eV": null}, {"charges": "-1/-2", "above_valence_band_eV": null, "below_conduction_band_eV": null}]}, "structure": {"cell": {"a": 5.12, "b": 13.248, "c": 5.907}, "sites": [["Ba", "4d", 0.2085, 0.0038, 0.25], ["Nb", "4c", 0.3481, 0.25, 0], ["Nb", "4d", 0.1533, 0.748, 0.25], ["O", "4d", 0.4815, 0.6519, 0.25], ["O", "4d", 0.4882, 0.8451, 0.25], ["O", "8e", 0.0127, 0.1513, 0.5045]], "relaxed_in": "r²SCAN", "starting_structure": "a guess, made by putting other elements into another crystal's structure, and relaxing or resizing it with learned potentials"}, "ground_state": {"method": "r²SCAN", "program": "our DFT code", "energy_above_hull_meV_per_atom": 44, "magnetic_order": "none"}, "notes_on_the_results": {"notes": ["Charges from 0 to −2 were calculated, in a supercell of 112 atoms whose images lie 11.8 Å apart. There, at one mean-value k-point, away from Γ, VASP relaxed ten defect structures with PBEsol, and then, with r²SCAN, the best at each charge that the defect held. A relaxation stops, often at its first step in the second functional, once it is predicted to gain under 4 meV more in the first or 8 meV in the second, and that gain is counted. One that runs out of steps may have up to 50 meV left. The size correction (after Kumagai and Oba) uses a static permittivity of 10.6 to 15.6 by axis. Of three sites it is on the one that is lowest at a charge of −2, by 0.05 and 0.29 eV in PBEsol. Its other charges were started only there, and on another site its levels may differ.", "VASP then ran HSE06 on three of the defect's structures and on the perfect cell, with the atoms held. Those are the states that were stable in r²SCAN or might become so, and the hybrid hasn't tested any other charge. The valence-band top is the perfect cell's highest level, moved by r²SCAN's step from its k-point to the true top, and the gap of 1.5 eV is HSE06's by our DFT code.", "A carrier is widely spread in the hybrid. In so small a cell its exchange with itself and the size correction then make its level too deep, so that isn't settled. In our tests such acceptors came out 0.15 to 0.35 eV deeper than measured.", "As the Fermi level rises through the gap, the defect's charge goes from 0 to −1, then −2. (0/−1) isn't settled, and came out 0.18 eV above the valence-band top and 1.28 eV below the conduction-band bottom. (−1/−2) isn't settled, and came out 0.54 eV above the valence-band top and 0.92 eV below the conduction-band bottom. No positive state was found to be stable in the gap.", "Counting from the valence-band top, the study from r²SCAN's energies, in the same gap, has (0/−1) not settled; (−1/−2) not settled. Not all of that study's levels are settled.", "At a charge of −2, it has 3 Nb at 2.10 to 2.19 Å, 1 Ba at 2.56 Å and 1 O at 2.68 Å, where O had 3 Nb at 2.11 to 2.15 Å, 1 Ba at 2.52 Å and 1 O at 2.56 Å. At a charge of −1, with one unpaired electron and 63% of the atoms' spin on one C and six Nb, it has 3 Nb at 2.09 to 2.16 Å, 1 Ba at 2.60 Å and 1 O at 2.63 Å, where O had 3 Nb at 2.11 to 2.15 Å, 1 Ba at 2.52 Å and 1 O at 2.56 Å. At a charge of 0, it has 3 Nb at 2.08 to 2.14 Å, 1 O at 2.60 Å and 1 Ba at 2.62 Å, where O had 3 Nb at 2.11 to 2.15 Å, 1 Ba at 2.52 Å and 1 O at 2.56 Å.", "At a charge of 0 and −1 a carrier has a wide orbital, which in so small a cell gains up to 0.08 eV too much by exchange with itself, so it may be bound that much less. At a charge of −1 the structure wasn't relaxed in the hybrid, and may spread the hole too far in so polar a crystal, so its level may be deeper.", "No run was made at a positive charge, since the search stops where PBEsol shows no level of the defect's own for more holes, so such a state isn't ruled out.", "The remaining notes are on the crystal's structure and ground state.", "At its size, the gap in r²SCAN is typically 20 to 40% too narrow, by our tests, and can be under half the real one."], "on_the_method": {"known_error": "Only two deep acceptors' levels were checked, which were 0.06 and 0.13 eV deeper than measured."}}, "run_times": {"this_property": ["Our DFT code, r²SCAN single point (28 atoms, 24 k-points): 14 s on 4 vCPUs (Intel Xeon).", "Our DFT code, HSE06 single point with band energies (28 atoms, 36 k-points, bands at 1 k-point): 2.5 min on 32 vCPUs (Intel Xeon).", "Our DFT code, HSE06 single point (28 atoms, 36 k-points): 2.1 min on 32 vCPUs (Intel Xeon).", "Our DFT code, r²SCAN single point with band energies (28 atoms, 64 k-points, bands at 4 k-points): 37 s on 4 vCPUs (Intel Xeon).", "Our DFT code, r²SCAN DFPT Γ-point phonons, permittivity and Born charges with their ground state (28 atoms, 60 k-points, further k-points of its own for the field's response): 2.8 min on 16 vCPUs (AMD EPYC).", "pydefect, finite-size charge corrections, 12 runs: 2 to 5 s each on 4 vCPUs, summing to 34 s.", "Its runs, timed or not, include those on the perfect crystal, and the semilocal search for the defect's structures."]}}